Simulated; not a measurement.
{"formula": "MgIrIn", "space_group": "P4_2/mmc", "property": "electric field gradients and quadrupole couplings", "method": {"name": "r²SCAN", "program": "dft", "known_error": "These runs use's own PAW data, which differ from the ground state's."}, "notes": ["The gradients are for atoms at rest. Vzz is the tensor's principal value of largest size. A coupling is the size of eQVzz/h, for the isotope's tabulated quadrupole moment Q (Stone, IAEA, INDC(NDS)-0833, 2021).", "Spin–orbit coupling is left out, which can move the gradients at and beside Ir and In. In our tests it moved some heavy elements' by next to nothing, and Bi's in Bi₂Se₃ by over half."], "caution": "Some of these results are doubtful; see the notes after them.", "values": {"sites": {"Mg": {"Vzz_1e21_V_per_m2": 4.12, "asymmetry": 0.61, "isotope": "25Mg", "quadrupole_coupling_size_MHz": 19.8, "highest_NQR_line_MHz": 5.6}, "Ir": {"Vzz_1e21_V_per_m2": -21.7, "asymmetry": 0.0, "Vzz_axis": "along c (towards a neighbouring Ir)", "isotope": "191Ir", "quadrupole_coupling_size_MHz": 429, "highest_NQR_line_MHz": 215}, "In": {"Vzz_1e21_V_per_m2": 31.9, "asymmetry": 0.46, "isotope": "115In", "quadrupole_coupling_size_MHz": 595, "highest_NQR_line_MHz": 97.5}}}, "structure": {"cell": {"a": 4.55, "c": 5.913}, "sites": [["Mg", "2c", 0, 0.5, 0], ["Ir", "2e", 0, 0, 0.25], ["In", "2d", 0, 0.5, 0.5]], "relaxed_in": "r²SCAN", "starting_structure": "a guess, made by putting other elements into another crystal's structure, and relaxing or resizing it with learned potentials"}, "ground_state": {"method": "r²SCAN", "program": "dft", "energy_above_hull_meV_per_atom": 0, "magnetic_order": "none"}, "notes_on_the_results": {"notes": ["By Löwdin's projections in the DFT code, Ir's d orbitals hold 8.43 electrons, and dxy + dx²−y² − (dxz + dyz)/2 − dz² is +0.11, with z along the axis of Vzz. These counts move charge from anions to cations, so they compare only between sites with like neighbours, and to about 0.03 electron. A positive imbalance makes Vzz more positive, but uneven p orbitals, which aren't counted, often outweigh it.", "The gradient at Ir is less sure than the known error says.", "At Mg and In, a coarser mesh of k-points may change the gradient by up to a quarter, or by 0.04 × 10²¹ V/m² where it is small.", "The remaining notes are on the crystal's structure and ground state.", "Learned potentials relaxed some other structures of this formula and put them higher, and DFT didn't calculate them, so one may still be lower."]}, "run_times": {"this_property": ["r²SCAN single point with electric field gradients (6 atoms, 3,240 k-points): 27 s on 4 vCPUs (Intel Xeon).", "r²SCAN single point with electric field gradients on a coarser k-mesh as a check (6 atoms, 1,536 k-points): 18 s on 4 vCPUs (Intel Xeon).", "r²SCAN single point (6 atoms, 720 k-points): 15 s on 4 vCPUs (AMD EPYC).", "Together these used 4.0 vCPU-minutes."]}}